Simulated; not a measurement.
{"formula": "C7H5Br2NO", "space_group": "P2_12_12_1", "property": "orbital make-up of the electronic states", "method": {"name": "r²SCAN+rVV10, with Löwdin's projections of the states", "program": "our DFT code", "known_error": "In our tests on 61 crystals, our DFT code and VASP agreed within 0.05 eV on a centre and 1 point on a share nine times in ten, but another choice of orbitals often changes a share by 10 to 60% of itself, and typically moves a centre by 0.1 eV, or by 0.3 for an early metal's d and 0.7 for a metal's p."}, "notes": ["Our DFT code projects the states on free atoms' orbitals, made orthogonal by Löwdin's method, and our own script averages over energy, so counts and shares are approximate.", "A shell's centre is the mean energy of the middle 80% of its filled states, over all its element's atoms, and its marks are the means around their 10% and 90% points. Its count includes its share of the bonds, so a formally empty shell has one too.", "Energies are from the valence-band top, and states are counted down to −12 eV. A shell may have gaps between its marks, so its centre is a mean and needn't be a level. Weight in a distant band can pull a mark far out, and the centre too.", "The shares of the highest filled and the lowest empty state are means over any states that are degenerate with them. Those within 0.3 eV can differ, since a flatter band nearby can outweigh that state.", "The rest of the states lies in shells that aren't named, such as most elements' outer s, or in no orbital, as between the atoms.", "These states are calculated without spin–orbit coupling, which would split Br 4p.", "The remaining notes are on the crystal's structure and ground state.", "In a crystal of molecules, the gap in r²SCAN+rVV10 was typically 35 to 45% narrower than by G₀W₀ in our tests."], "caution": "Some of these results are doubtful; see the notes after them.", "structure": {"cell": {"a": 4.229, "b": 13.588, "c": 14.11}, "sites": [["C", "4a", 0.0336, 0.0818, 0.4553], ["C", "4a", 0.093, 0.9507, 0.567], ["C", "4a", 0.0763, 0.5038, 0.8659], ["C", "4a", 0.1389, 0.6356, 0.979], ["C", "4a", 0.1554, 0.9887, 0.4768], ["C", "4a", 0.1823, 0.8832, 0.3403], ["C", "4a", 0.1912, 0.5964, 0.8895], ["H", "4a", 0.069, 0.5694, 0.591], ["H", "4a", 0.1212, 0.4727, 0.7965], ["H", "4a", 0.1771, 0.3623, 0.337], ["H", "4a", 0.1524, 0.1546, 0.7927], ["H", "4a", 0.2318, 0.7072, 0.998], ["O", "4a", 0.1065, 0.3784, 0.1694], ["N", "4a", 0.1724, 0.0658, 0.909], ["Br", "4a", 0.107, 0.1359, 0.3335], ["Br", "4a", 0.2374, 0.823, 0.5976]], "relaxed_in": "r²SCAN+rVV10", "starting_structure": "a measured one from the Crystallography Open Database"}, "values": {"filled_shells": {"C 2p": {"electrons_per_atom": 2.6, "centre_eV": -4.75, "lower_mark_eV": -9.3, "upper_mark_eV": -0.7}, "H 1s": {"electrons_per_atom": 0.7, "centre_eV": -5.97, "lower_mark_eV": -9.7, "upper_mark_eV": -2.4}, "O 2p": {"electrons_per_atom": 4.7, "centre_eV": -2.92, "lower_mark_eV": -6.6, "upper_mark_eV": -0.6}, "N 2p": {"electrons_per_atom": 3.8, "centre_eV": -5.44, "lower_mark_eV": -10.2, "upper_mark_eV": -0.7}, "Br 4p": {"electrons_per_atom": 5.0, "centre_eV": -2.02, "lower_mark_eV": -5.2, "upper_mark_eV": -0.4}}, "shares_within_0.3_eV_of_the_valence_band_top_percent": {"C 2p": 54, "Br 4p": 42, "O 2p": 2, "N 2p": 1, "the rest": 1}, "shares_within_0.3_eV_of_the_conduction_band_bottom_percent": {"C 2p": 85, "Br 4p": 3, "H 1s": 1, "O 2p": 1, "N 2p": 1, "the rest": 8}, "shares_of_the_highest_filled_state_percent": {"C 2p": 55, "Br 4p": 44, "O 2p": 1}, "shares_of_the_lowest_empty_state_percent": {"C 2p": 84, "Br 4p": 5, "H 1s": 1, "the rest": 9}}, "ground_state": {"method": "r²SCAN+rVV10", "program": "our DFT code", "energy_above_hull_meV_per_atom": 292, "magnetic_order": "none"}, "notes_on_the_results": {"notes": ["What a shell has below the lowest energy that is counted, as in the 2s bands of N, O and F, is left out, so its count can be short. That limit may run through a band here, so the marks and centres of N 2p may depend on it."]}, "run_times": {"this_property": ["Our DFT code, r²SCAN+rVV10 single point with density of states (64 atoms, 54 k-points, 208-point k-mesh for the density of states): 6.9 min on 16 vCPUs (Intel Xeon)."]}}